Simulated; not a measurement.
{"formula": "CsCeCdSe3", "space_group": "Cmcm", "property": "formation and cohesive energy", "units": {"formation energy": "eV per atom", "cohesive energy": "eV per atom"}, "notes": ["The measured volume is a single paper's, mostly at room temperature, and other papers' can differ from it by 1 or 2%.", "These energies are for 0 K, without zero-point motion, and without spin–orbit coupling unless their method names it.", "The starting structure is a measured one from the Crystallography Open Database, with 12 atoms in the primitive cell.", "Each ground state has the lowest of a few collinear magnetic orders, which needn't be the real crystal's.", "A method without structure_from relaxed the crystal itself. Its time sums all of its runs on this crystal, with any search of magnetic orders. A method with structure_from starts from that ground state, whose runs its time leaves out, and so does one with relaxed_again_from, which then relaxes the crystal by its own method. Runs on elements and free atoms, which many crystals share, are mostly left out too. Machines differ, so like runs' times can differ severalfold. K-points are counted before symmetry."], "notes_on_several_methods": [{"methods": ["LDA", "AM05", "PBEsol", "r²SCAN in VASP 6.6.1"], "note": "The ground state's runs didn't search the filling of the open d or f shell, so a state of lower energy, perhaps with a gap, may have been missed."}], "calculated": {"the local density approximation": [{"method": "LDA", "program": "our DFT code", "notes": ["Its PAW files were made for PBE, and in tests two programs' LDA formation energies typically differed by 0.01 eV per atom, and by 0.02 in oxides."], "values": {"formation energy": -1.271}, "volume_above_measured_percent": -7.4, "magnetic_order": "ferromagnetic, undecided", "vCPU_hours": 15, "longest_run": "Our DFT code, LDA single point (12 atoms, 160 k-points, spin-polarised, light settings): 5.2 min on 4 vCPUs (Intel Xeon)"}], "GGAs": [{"method": "AM05", "program": "VASP 6.6.1", "values": {"formation energy": -1.278}, "volume_above_measured_percent": 1.1, "magnetic_order": "ferromagnetic, undecided"}, {"method": "BLYP", "program": "our DFT code", "values": {"formation energy": -1.445}, "volume_above_measured_percent": 14.6, "magnetic_order": "antiferromagnetic, undecided", "vCPU_hours": 3.4, "longest_run": "Our DFT code, BLYP single point with band energies (24 atoms, 48 k-points, bands at 80 k-points, spin-polarised): 3.1 min on 16 vCPUs (AMD EPYC)"}, {"method": "PBE", "program": "VASP 6.6.1", "values": {"formation energy": -1.356}, "volume_above_measured_percent": 5.9, "magnetic_order": "antiferromagnetic, undecided"}, {"method": "PBE", "program": "our DFT code", "values": {"formation energy": -1.356}, "volume_above_measured_percent": 5.9, "magnetic_order": "ferromagnetic, undecided", "vCPU_hours": 4.7, "longest_run": "Our DFT code, PBE single point, with its SCF unconverged (24 atoms, 24 k-points, spin-polarised, light settings): 6.7 min on 4 vCPUs (AMD EPYC)"}, {"method": "PBEsol", "program": "our DFT code", "values": {"formation energy": -1.288}, "volume_above_measured_percent": -2.1, "magnetic_order": "ferromagnetic, undecided", "vCPU_hours": 11, "longest_run": "Our DFT code, PBEsol single point (24 atoms, 160 k-points, spin-polarised): 5.9 min on 16 vCPUs (AMD EPYC)"}, {"method": "PBEsol", "program": "VASP 6.6.1", "values": {"formation energy": -1.285}, "volume_above_measured_percent": -2.2, "magnetic_order": "ferromagnetic, undecided"}, {"method": "revPBE", "program": "our DFT code", "values": {"formation energy": -1.346}, "volume_above_measured_percent": 11.8, "magnetic_order": "antiferromagnetic, undecided", "vCPU_hours": 4.0, "longest_run": "Our DFT code, revPBE single point (12 atoms, 128 k-points, spin-polarised): 4.5 min on 4 vCPUs (Intel Xeon)"}, {"method": "RPBE", "program": "our DFT code", "values": {"formation energy": -1.347}, "volume_above_measured_percent": 13.5, "magnetic_order": "antiferromagnetic, undecided", "vCPU_hours": 3.7, "longest_run": "Our DFT code, RPBE single point (12 atoms, 128 k-points, spin-polarised): 3.0 min on 4 vCPUs (Intel Xeon)"}], "GGAs with dispersion forces": [{"method": "BEEF-vdW", "program": "VASP 6.6.1", "values": {"formation energy": -1.422}, "volume_above_measured_percent": 7.9, "magnetic_order": "antiferromagnetic, undecided"}, {"method": "optB86b-vdW", "program": "VASP 6.6.1", "values": {"formation energy": -1.353}, "volume_above_measured_percent": -1.1, "magnetic_order": "ferromagnetic, undecided"}, {"method": "optB88-vdW", "program": "VASP 6.6.1", "values": {"formation energy": -1.41}, "volume_above_measured_percent": 0.6, "magnetic_order": "antiferromagnetic, undecided"}, {"method": "PBE+D3", "program": "our DFT code", "values": {"formation energy": -1.311}, "volume_above_measured_percent": -1.0, "magnetic_order": "ferromagnetic, undecided", "vCPU_hours": 5.4, "longest_run": "Our DFT code, PBE+D3 single point (24 atoms, 24 k-points, spin-polarised, light settings): 4.7 min on 4 vCPUs (Intel Xeon)"}, {"method": "rev-vdW-DF2", "program": "VASP 6.6.1", "values": {"formation energy": -1.345}, "volume_above_measured_percent": -0.4, "magnetic_order": "ferromagnetic, undecided"}, {"method": "revPBE+D3", "program": "our DFT code", "values": {"formation energy": -1.277}, "volume_above_measured_percent": -1.3, "magnetic_order": "ferromagnetic, undecided", "vCPU_hours": 5.2, "longest_run": "Our DFT code, revPBE+D3 single point, with its SCF unconverged (12 atoms, 160 k-points, spin-polarised): 8.4 min on 4 vCPUs (Intel Xeon)"}, {"method": "rVV10", "program": "VASP 6.6.1", "values": {"formation energy": -1.359}, "volume_above_measured_percent": 1.9, "magnetic_order": "antiferromagnetic, undecided"}, {"method": "vdW-DF-cx", "program": "VASP 6.6.1", "values": {"formation energy": -1.32}, "volume_above_measured_percent": -2.4, "magnetic_order": "ferromagnetic, undecided"}, {"method": "vdW-DF2", "program": "VASP 6.6.1", "values": {"formation energy": -1.467}, "volume_above_measured_percent": 11.0, "magnetic_order": "antiferromagnetic, undecided"}, {"method": "vdW-DF3-opt2", "program": "VASP 6.6.1", "values": {"formation energy": -1.337}, "volume_above_measured_percent": -1.5, "magnetic_order": "ferromagnetic, undecided"}], "meta-GGAs": [{"method": "revTPSS", "program": "VASP 6.6.1", "notes": ["In our tests this functional took one or more elements, which it isn't run on, to energies that seem too low by over 0.1 eV per atom. A compound could do the same."], "values": {"formation energy": -1.388}, "volume_above_measured_percent": 2.6, "magnetic_order": "ferromagnetic, undecided"}, {"method": "r²SCAN", "program": "our DFT code", "values": {"formation energy": -1.632, "cohesive energy": 3.85}, "volume_above_measured_percent": 3.5, "magnetic_order": "antiferromagnetic", "vCPU_hours": 5.5, "longest_run": "Our DFT code, r²SCAN single point with band energies (24 atoms, 72 k-points, bands at 62 k-points, spin-polarised): 3.2 min on 16 vCPUs (AMD EPYC)"}, {"method": "r²SCAN+D3", "program": "our DFT code", "values": {"formation energy": -1.614}, "volume_above_measured_percent": 0.4, "magnetic_order": "antiferromagnetic", "vCPU_hours": 4.6, "longest_run": "Our DFT code, r²SCAN+D3 single point with band energies (24 atoms, 72 k-points, bands at 62 k-points, spin-polarised): 3.4 min on 16 vCPUs (Intel Xeon)"}, {"method": "r²SCAN+D4", "program": "our DFT code", "values": {"formation energy": -1.616}, "volume_above_measured_percent": 1.6, "magnetic_order": "antiferromagnetic", "vCPU_hours": 3.8, "longest_run": "Our DFT code, r²SCAN+D4 single point with band energies (24 atoms, 72 k-points, bands at 62 k-points, spin-polarised): 1.9 min on 16 vCPUs (AMD EPYC)"}, {"method": "r²SCAN+rVV10", "program": "our DFT code", "values": {"formation energy": -1.61, "cohesive energy": 4.04}, "volume_above_measured_percent": -0.2, "magnetic_order": "antiferromagnetic", "vCPU_hours": 5.5, "longest_run": "Our DFT code, r²SCAN+rVV10 single point with band energies (24 atoms, 72 k-points, bands at 21 k-points, spin-polarised): 3.0 min on 16 vCPUs (AMD EPYC)"}, {"method": "SCAN", "program": "VASP 6.6.1", "values": {"formation energy": -1.534}, "volume_above_measured_percent": 2.3, "magnetic_order": "antiferromagnetic, undecided"}], "hybrid functionals": [{"method": "B3LYP", "program": "our DFT code", "notes": ["Elemental Ce has several states of the f electrons in B3LYP, and we haven't checked that the lowest is found. So a formation energy is less sure than usual."], "values": {"formation energy": -1.667}, "volume_above_measured_percent": 11.0, "magnetic_order": "antiferromagnetic, undecided", "vCPU_hours": 76, "longest_run": "Our DFT code, B3LYP relaxation (24 atoms, 8 k-points, spin-polarised, 6 steps): 57 min on 32 vCPUs (Intel Xeon)", "notes_on_the_results": {"notes": ["Its formation energy is from bcc Cs (space group Im-3m), double hcp Ce (space group P6_3/mmc, ferromagnetic in the lowest state that our search found in B3LYP; B3LYP puts this form 18 meV per atom lower than fcc Ce), hcp Cd (space group P6_3/mmc) and trigonal Se (space group P3_121)."]}}, {"method": "HSE06", "program": "our DFT code", "notes": ["Elemental Ce has several states of the f electrons in HSE06, and we haven't checked that the lowest is found. So a formation energy is less sure than usual."], "values": {"formation energy": -1.61}, "volume_above_measured_percent": 4.8, "magnetic_order": "antiferromagnetic, undecided", "vCPU_hours": 65, "longest_run": "Our DFT code, HSE06 relaxation (24 atoms, 8 k-points, spin-polarised, 5 steps): 64 min on 32 vCPUs (Intel Xeon)", "notes_on_the_results": {"notes": ["Its formation energy is from bcc Cs (space group Im-3m), distorted fcc Ce (space group I4/mmm, ferromagnetic in the lowest state that our search found in HSE06), hcp Cd (space group P6_3/mmc) and trigonal Se (space group P3_121)."]}}, {"method": "HSE06+D3", "program": "our DFT code", "notes": ["Elemental Ce has several states of the f electrons in HSE06+D3, and we haven't checked that the lowest is found. So a formation energy is less sure than usual."], "values": {"formation energy": -1.619}, "volume_above_measured_percent": -4.5, "magnetic_order": "antiferromagnetic, undecided", "vCPU_hours": 86, "longest_run": "Our DFT code, HSE06+D3 relaxation (24 atoms, 8 k-points, spin-polarised, 6 steps): 79 min on 32 vCPUs (Intel Xeon)", "notes_on_the_results": {"notes": ["Its formation energy is from bcc Cs (space group Im-3m), distorted fcc Ce (space group I4/mmm, ferromagnetic in the lowest state that our search found in HSE06+D3), hcp Cd (space group P6_3/mmc) and trigonal Se (space group P3_121)."]}}, {"method": "HSEsol", "program": "our DFT code", "notes": ["Elemental Ce has several states of the f electrons in HSEsol, and we haven't checked that the lowest is found. So a formation energy is less sure than usual."], "values": {"formation energy": -1.606}, "volume_above_measured_percent": -0.5, "magnetic_order": "antiferromagnetic, undecided", "vCPU_hours": 77, "longest_run": "Our DFT code, HSEsol relaxation (24 atoms, 8 k-points, spin-polarised, 6 steps): 78 min on 32 vCPUs (Intel Xeon)", "notes_on_the_results": {"notes": ["Its formation energy is from bcc Cs (space group Im-3m), fcc Ce (space group Fm-3m, ferromagnetic in the lowest state that our search found in HSEsol), hcp Cd (space group P6_3/mmc) and trigonal Se (space group P3_121)."]}}, {"method": "PBE0", "program": "our DFT code", "notes": ["Elemental Ce has several states of the f electrons in PBE0, and we haven't checked that the lowest is found. So a formation energy is less sure than usual."], "values": {"formation energy": -1.634}, "volume_above_measured_percent": 4.5, "magnetic_order": "antiferromagnetic, undecided", "vCPU_hours": 57, "longest_run": "Our DFT code, PBE0 relaxation (24 atoms, 8 k-points, spin-polarised, 5 steps): 44 min on 32 vCPUs (AMD EPYC)", "notes_on_the_results": {"notes": ["Its formation energy is from bcc Cs (space group Im-3m), double hcp Ce (space group P6_3/mmc, ferromagnetic in the lowest state that our search found in PBE0; PBE0 puts this form 16 meV per atom lower than fcc Ce), hcp Cd (space group P6_3/mmc) and trigonal Se (space group P3_121)."]}}, {"method": "r²SCAN0", "program": "our DFT code", "notes": ["Elemental Ce has several states of the f electrons in r²SCAN0, and we haven't checked that the lowest is found. So a formation energy is less sure than usual."], "values": {"formation energy": -1.788}, "volume_above_measured_percent": 3.3, "magnetic_order": "antiferromagnetic, undecided", "vCPU_hours": 63, "longest_run": "Our DFT code, r²SCAN0 relaxation (24 atoms, 8 k-points, spin-polarised, 4 steps): 62 min on 32 vCPUs (Intel Xeon)", "notes_on_the_results": {"notes": ["Its formation energy is from bcc Cs (space group Im-3m), distorted fcc Ce (space group I4/mmm, ferromagnetic in the lowest state that our search found in r²SCAN0), hcp Cd (space group P6_3/mmc) and trigonal Se (space group P3_121)."]}}, {"method": "r²SCANh", "program": "our DFT code", "notes": ["Elemental Ce has several states of the f electrons in r²SCANh, and we haven't checked that the lowest is found. So a formation energy is less sure than usual."], "values": {"formation energy": -1.722}, "volume_above_measured_percent": 3.5, "magnetic_order": "antiferromagnetic, undecided", "vCPU_hours": 49, "longest_run": "Our DFT code, r²SCANh relaxation (24 atoms, 8 k-points, spin-polarised, 4 steps): 31 min on 32 vCPUs (Intel Xeon)", "notes_on_the_results": {"notes": ["Its formation energy is from bcc Cs (space group Im-3m), double hcp Ce (space group P6_3/mmc, ferrimagnetic in the lowest state that our search found in r²SCANh; r²SCANh puts this form 228 meV per atom lower than fcc Ce), hcp Cd (space group P6_3/mmc) and trigonal Se (space group P3_121)."]}}]}, "without_a_value": [{"methods": ["LAK in VASP", "MS2 in VASP"], "why": "It gave no result. The electrons settled in another state when the bands were calculated."}, {"methods": ["r²SCAN in ABINIT"], "why": "Our set-up doesn't run it."}, {"methods": ["r²SCAN-L in VASP"], "why": "It gave no result. The electrons did not reach self-consistency."}, {"methods": ["OFR2 in VASP"], "why": "Our set-up doesn't run it."}]}